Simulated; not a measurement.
{"formula": "C14H19NO5", "space_group": "P1", "property": "effective masses", "method": {"name": "r²SCAN+rVV10 without spin–orbit coupling or phonons, as the bare bands' conductivity masses, averaged over each edge's carriers at 300 K", "program": "The DFT code and BoltzTraP2 26.3.1"}, "notes": ["A carrier's mass is the harmonic mean over directions.", "The distance to the next band is the least at one k-point, among the states within 0.1 eV of the edge.", "A density-of-states mass gives the effective density of states at 300 K, and can lie under the conductivity mass where a band isn't parabolic.", "Values are capped at 50 mₑ. A heavier mass is only rough, and the interpolation's noise can make it far too light.", "Coordinates of k are in the reciprocal axes of the conventional cell.", "The remaining notes are on the crystal's structure and ground state.", "In a crystal of molecules, the gap in r²SCAN+rVV10 was typically 35 to 45% narrower than by G₀W₀ in our tests."], "values": {"electron_mass_mₑ": 46, "electron_masses_by_direction_mₑ": {"at 12° from [011]": 22, "at 9° from [101]": "over 50", "at 11° from [110]": "over 50"}, "electron_density_of_states_mass_mₑ": 17, "effective_density_of_conduction_states_at_300_K_per_cm3": 1.8e+21, "conduction_bottom_at": "zone-boundary point k = (0, 0, 0.5)", "distance_to_the_next_conduction_band_eV": 1.2, "hole_mass_mₑ": 8.4, "hole_masses_by_direction_mₑ": {"at 21° from [111]": 3.6, "at 4° from a": 13, "at 12° from [01−1]": "over 50"}, "hole_density_of_states_mass_mₑ": 9.4, "effective_density_of_valence_states_at_300_K_per_cm3": 7.2e+20, "valence_top_at": "zone-boundary point k = (0, 0.5, 0)", "distance_to_the_next_valence_band_eV": 0.12}, "structure": {"cell": {"a": 7.032, "b": 7.26, "c": 8.019, "alpha": 103.62, "beta": 116.98, "gamma": 97.4}, "sites": [["C", "1a", 0, 0, 0], ["C", "1a", 0.0095, 0.7463, 0.3825], ["C", "1a", 0.1147, 0.5617, 0.919], ["C", "1a", 0.127, 0.0521, 0.8998], ["C", "1a", 0.2127, 0.8416, 0.2082], ["C", "1a", 0.2327, 0.7936, 0.3912], ["C", "1a", 0.3286, 0.6169, 0.4066], ["C", "1a", 0.3947, 0.9739, 0.5731], ["C", "1a", 0.6775, 0.7446, 0.9495], ["C", "1a", 0.7144, 0.2547, 0.3996], ["C", "1a", 0.744, 0.3779, 0.5802], ["C", "1a", 0.8702, 0.784, 0.911], ["C", "1a", 0.9214, 0.2527, 0.4314], ["C", "1a", 0.968, 0.4434, 0.7105], ["H", "1a", 0.0117, 0.04, 0.747], ["H", "1a", 0.0352, 0.7197, 0.5189], ["H", "1a", 0.2171, 0.4832, 0.2817], ["H", "1a", 0.2317, 0.2032, 0.9774], ["H", "1a", 0.2322, 0.9543, 0.897], ["H", "1a", 0.3321, 0.1037, 0.57], ["H", "1a", 0.3528, 0.5893, 0.5421], ["H", "1a", 0.3728, 0.8565, 0.2136], ["H", "1a", 0.4216, 0.9449, 0.7084], ["H", "1a", 0.4868, 0.6427, 0.4094], ["H", "1a", 0.4685, 0.5351, 0.932], ["H", "1a", 0.5552, 1.0091, 0.5808], ["H", "1a", 0.5602, 0.1769, 0.264], ["H", "1a", 0.6161, 0.4076, 0.6127], ["H", "1a", 0.8038, 0.7264, 0.7511], ["H", "1a", 0.8929, 0.0958, 1.0022], ["H", "1a", 0.8948, 0.6131, 0.2587], ["H", "1a", 0.9836, 0.1808, 0.3405], ["H", "1a", 0.932, 0.867, 0.3696], ["O", "1a", 0.0771, 0.3644, 0.6194], ["O", "1a", 0.145, 0.0174, 0.2028], ["O", "1a", 0.3031, 0.5404, 1.0117], ["O", "1a", 0.5929, 0.5541, 0.9017], ["O", "1a", 0.6088, 0.8742, 1.0105], ["N", "1a", 0.0439, 0.6936, 1.0124]], "relaxed_in": "r²SCAN+rVV10", "starting_structure": "a measured one from the Crystallography Open Database"}, "ground_state": {"method": "r²SCAN+rVV10", "program": "dft", "energy_above_hull_meV_per_atom": 184, "magnetic_order": "none"}, "notes_on_the_results": {"notes": ["Electrons, whose edge lies at the zone-boundary point k = (0, 0, 0.5): 22.4 mₑ at 12° from [011], 72 at 9° from [101] and 150 at 11° from [110], with a harmonic mean of 46.0. Their density-of-states mass, with all bands and valleys, is 17.5 mₑ. At the edge's own wavevector, the next band lies 1.22 eV higher. Among the states within 0.1 eV of the edge, that vertical distance falls to about 1.20 eV.", "Holes, whose edge lies at the zone-boundary point k = (0, 0.5, 0): 3.63 mₑ at 21° from [111], 13.1 at 4° from a and 190 at 12° from [01−1], with a harmonic mean of 8.39. Their density-of-states mass, with all bands and valleys, is 9.39 mₑ. At the edge's own wavevector, the next band lies 0.29 eV lower. Among the states within 0.1 eV of the edge, that vertical distance falls to about 0.12 eV.", "The remaining notes are on the crystal's structure and ground state.", "Its volume ends 8% smaller than in the measured structure from which it began. The calculation leaves out thermal and zero-point expansion."], "on_the_method": {"known_error": "We have no test on crystals of molecules or on bands as narrow as its electrons' and holes', whose masses depend strongly on the functional, and whose real carriers often hop as small polarons."}}, "run_times": {"this_property": ["r²SCAN+rVV10 single point with band energies, 4 runs (39 atoms, 36 k-points): from 20 s (bands at 88 k-points) to 44 s (bands at 320 k-points) on 16 vCPUs (AMD EPYC), summing to 2.3 min.", "BoltzTraP2, band interpolation and Boltzmann transport (39 atoms, 3 bands, 349 irreducible k-points): 3 s on 4 vCPUs (AMD EPYC).", "Together these used 37 vCPU-minutes."]}}